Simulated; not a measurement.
{"formula": "Mg3Bi2", "space_group": "P-3m1", "property": "point defect", "of": {"defect": "Mg vacancy", "site": ["Mg", "1a", 0, 0, 0]}, "method": {"name": "HSE06 supercell at one k-point, with the atoms held where r²SCAN+rVV10 left them after a search in PBEsol, and corrected for its size", "program": "VASP 6.6.1, with our DFT code for the band gap and the permittivities, and pydefect 0.10.1 for the correction"}, "notes": ["Charges from +2 to −2 were calculated, in a supercell of 50 atoms whose images lie 10.9 Å apart. There, at one mean-value k-point, away from Γ, VASP relaxed 15 defect structures with PBEsol, and then, with r²SCAN+rVV10, the best at each charge that the defect held. A relaxation stops, often at its first step in the second functional, once it is predicted to gain under 4 meV more in the first or 8 meV in the second, and that gain is counted. One that runs out of steps may have up to 50 meV left. The size correction (after Kumagai and Oba) uses a static permittivity of 27 to 31 by axis, from our DFT code's perturbation theory with r²SCAN. That functional gives this crystal a direct gap of only 0.47 eV, so the permittivity is a rough one, from a coarse k-mesh that avoids the points of high symmetry. Of two sites it is on the one that is lowest at a charge of −2, by 0.09 eV in PBEsol. Its other charges were started only there, and on another site its levels may differ.", "At a charge of 0 or above, the vacancy's holes can bond the anions around it in many ways. So further starting structures brought those anions together, or moved one towards the empty site. The most promising new structures, if any, were also relaxed in r²SCAN+rVV10, and count where it finds them clearly lower. A still lower one isn't ruled out.", "A shallow level's depth isn't the hybrid's own, since the model takes its mass and permittivity from the study in r²SCAN.", "The remaining notes are on the crystal's structure and ground state.", "Without spin–orbit coupling, the gap in r²SCAN+rVV10 of a compound of Pb, Bi or Po can be far wider than the real one, as it is in PbTe and Bi₂Te₃.", "With spin–orbit coupling a gap in r²SCAN+rVV10 is usually too narrow, so it needn't be nearer the real one than the gap without."], "caution": "Some of these results are doubtful; see the notes after them.", "values": {"host_band_gap_eV": 0.24, "stable_charges": [0, -1, -2], "transition_levels": [{"charges": "0/-1", "above_valence_band_eV": 0.0, "below_conduction_band_eV": 0.24, "kind": "shallow acceptor"}, {"charges": "-1/-2", "above_valence_band_eV": 0.01, "below_conduction_band_eV": 0.23, "kind": "shallow acceptor"}]}, "structure": {"cell": {"a": 4.647, "c": 7.373}, "sites": [["Mg", "1a", 0, 0, 0], ["Mg", "2d", "1/3", "2/3", 0.3711], ["Bi", "2d", "1/3", "2/3", 0.7773]], "relaxed_in": "r²SCAN+rVV10", "starting_structure": "a calculated one from the Materials Project"}, "ground_state": {"method": "r²SCAN+rVV10", "program": "our DFT code", "energy_above_hull_meV_per_atom": 0, "magnetic_order": "none"}, "notes_on_the_results": {"notes": ["VASP then ran HSE06 on two of the defect's structures and on the perfect cell, with the atoms held. Those are the states that were stable in r²SCAN or might become so, and the hybrid hasn't tested any other charge. The valence-band top is the perfect cell's highest level, moved by r²SCAN's step from its k-point to the true top, and the gap of 0.2 eV is HSE06's by our DFT code. Spin–orbit coupling is left out, and may narrow that gap by up to about 1 eV.", "As the Fermi level rises through the gap, the defect's charge goes from 0 to −1, then −2. (0/−1) is shallow: no deeper state of its hole was found, and a hydrogen-like model with a calculated band mass of 0.2 free-electron masses binds it by under 0.01 eV. (−1/−2) is shallow: no deeper state of its hole was found, and a hydrogen-like model with a calculated band mass of 0.2 free-electron masses binds it by roughly 0.013 eV. No positive state was found to be stable in the gap.", "Counting from the valence-band top, the study from r²SCAN+rVV10's energies, in the same gap, has (0/−1) shallow, under 0.01 eV from the valence-band top by a hydrogen-like model; (−1/−2) shallow, about 0.013 eV from the valence-band top by a hydrogen-like model.", "At a charge of −2, its 6 nearest Bi (at first 3.15 Å away) move about 0.1 Å outwards, and its 6 nearest Mg (at first 3.83 Å away) move about 0.1 Å inwards.", "In HSE06 some of the charge is in a band at a charge of −1, so that state is left out.", "These further numbers aren't settled. A state at a charge of −1 isn't counted, since some of the charge is in a band. If it is counted, then by HSE06's own states, at −1 and −2, (−1/−2) lies 0.00 eV inside the valence band. The energy of so spread a hole depends on the cell. At its one k-point, the perfect crystal's highest filled level lies 0.24 eV below the valence-band top, and the hole gains up to 0.09 eV by exchange with itself.", "The remaining notes are on the crystal's structure and ground state.", "Spin–orbit coupling takes the ground state's density of states at the Fermi level from 0.00 to 0.03 per eV per atom."], "on_the_method": {"known_error": "This sort of defect wasn't checked systematically, but donors' levels deeper than 0.1 eV were 0.3 eV from measured ones on average, and anion vacancies' 0.5 eV."}}, "run_times": {"this_property": ["Our DFT code, r²SCAN single point, 2 runs (5 atoms): 4 s (75 k-points) and 11 s (320 k-points) on 4 vCPUs (Intel Xeon).", "Our DFT code, r²SCAN single point with band energies, 4 runs (5 atoms, 240 k-points): from 4 s (bands at 4 k-points) to 10 s (bands at 118 k-points) on 4 vCPUs, summing to 24 s.", "Our DFT code, HSE06 single point with band energies, 4 runs (5 atoms, 144 k-points): from 16 s (bands at 2 k-points) to 49 s (bands at 4 k-points) on 16 vCPUs, summing to 2.3 min.", "Our DFT code, r²SCAN single point with band energies (5 atoms, 196 k-points, bands at 4 k-points): 6 s on 4 vCPUs (Intel Xeon).", "Our DFT code, r²SCAN DFPT permittivity and Born charges with their ground state (5 atoms, 75 k-points): 2.3 min on 4 vCPUs (Intel Xeon).", "Our DFT code, r²SCAN DFPT Γ-point phonons with their ground state (5 atoms, 75 k-points): 4.1 min on 4 vCPUs (Intel Xeon).", "pydefect, finite-size charge corrections, 12 runs: 2 to 3 s each on 4 vCPUs (AMD EPYC), summing to 25 s.", "Its runs, timed or not, include those on the perfect crystal, and the semilocal search for the defect's structures."]}}